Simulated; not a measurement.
{"formula": "NbFe2", "space_group": "P6_3/mmc", "property": "a structure, formation energy and energy above competing phases from up to four learned potentials", "method": {"name": "a look by learned potentials, starting from the crystal as relaxed in r²SCAN", "program": "UPET 0.3.1; MACE 0.3.16; ASE 3.30", "run_in": "the learned potential PET-OMATPES", "as_run": ["Learned potentials relaxed the crystal again, with its symmetry kept, so the structure and all values here come from their relaxations and not from DFT's. They give no moments and no gap. This is PET-OMATPES's structure."], "in_general": "Up to four learned potentials, and not DFT, relax the crystal, its elements and its likeliest competing phases: PET-MAD 1.6 and PET-OMATPES, which learned r²SCAN, and PET-OMat and MACE-MPA-0, which learned PBE. The first that suits it gives the values. None has dispersion or tells magnetic orders apart. For nine in ten dense, nonmagnetic crystals, volume was within 1% of r²SCAN's, and energy above competing phases within 25 meV per atom. ASE relaxes each structure, and our own scripts compare their energies. A gas is taken as a solid, with a fixed correction to r²SCAN's gas in the potentials that learned that functional.", "caveats": ["In our tests against r²SCAN, PET-OMATPES's formation energies were typically 0.1 eV too high for each Fe (with a scatter of 0.15)."]}, "notes": ["potential | learned from | space group | volume (Å³ per atom) | formation energy (eV per atom) | height above the lowest mixture (meV per atom) | height above the formula's lowest other listed structure (meV per atom)", "In our tests against r²SCAN, PET-OMATPES's formation energies were typically 0.1 eV too high for each Fe (with a scatter of 0.15).", "Fixed settings of the potentials' relaxations of a crystal and its competing phases, unless a run says otherwise: BFGS moves the atoms and the cell together, in steps of up to 0.15 Å, until the forces are under 0.003 eV/Å or ten energies in a row lie within 0.04 meV per atom. It stops after 300 steps, or fewer in a cell of over 20 atoms, and has then settled only if its energy moved by under 2 meV per atom in the last fifth of those steps."], "structure": {"cell": {"a": 4.889, "c": 7.955}, "sites": [["Nb", "4f", "1/3", "2/3", 0.0569], ["Fe", "2a", 0, 0, 0], ["Fe", "6h", 0.8311, 0.6622, 0.25]], "relaxed_in": "r²SCAN", "starting_structure": "a calculated one from the Materials Project"}, "values": {"volume_in_a_learned_potential_at_its_own_relaxed_structure_in_Å³_per_atom": 13.65, "formation_energy_in_a_learned_potential_at_its_own_relaxed_structures_in_eV_per_atom": 0.014, "energy_above_competing_phases_in_a_learned_potential_at_its_own_relaxed_structures_in_meV_per_atom": 27}, "notes_on_the_results": {"notes": ["Learned potentials relaxed the crystal again, with its symmetry kept, so the structure and all values here come from their relaxations and not from DFT's. They give no moments and no gap. This is PET-OMATPES's structure.", "Relaxed NbFe₂: space group P6_3/mmc, 12 atoms in the primitive cell, 13.65 Å³ per atom, 8.30 g/cm³", "{\"group\": \"P6_3/mmc\", \"cell\": {\"a\": 4.823, \"c\": 8.132}, \"sites\": [[\"Nb\", \"4f\", \"1/3\", \"2/3\", 0.0657], [\"Fe\", \"2a\", 0, 0, 0], [\"Fe\", \"6h\", 0.8297, 0.6594, 0.25]]}", "Neighbours: Nb has 12 Fe (9 at 2.84 and 3 at 2.91 Å) and 4 Nb (3 at 2.98 and 1 at 3.00 Å). Fe1 has 6 Fe at 2.48 Å and 6 Nb at 2.84 Å [icosahedron]. Fe2 has 6 Fe (2 at 2.36, 2 at 2.46 and 2 at 2.48 Å) and 6 Nb (4 at 2.84 and 2 at 2.91 Å) [icosahedron].", "PET-OMATPES | r²SCAN | P6_3/mmc | 13.65 | 0.014 | 21 | 27", "PET-OMat | PBE | P6_3/mmc | 13.07 | −0.134 | −51 | 0", "MACE-MPA-0 | PBE | P6_3/mmc | 13.34 | −0.132 | −39 | 9", "Each potential's energies are on its own scale. It relaxed the elements too, and the listed phases that were likeliest to compete: 6 compounds of other formulas and 2 other structures of this formula. In PET-OMATPES the energy above these competing phases is 27 meV per atom, which is the height above the lowest other listed structure.", "PET-MAD is left out, since it learned from calculations without spin. Given the above, the following numbers count as no result, and can be far off. PET-MAD gave a volume of 12.50 Å³ per atom, a formation energy of −0.449 eV per atom, a height of −144 meV per atom above the lowest mixture and a height of −8 meV per atom above the formula's lowest other listed structure.", "In PET-OMATPES, the lowest mixture is 80% NbFe₅ (from Alexandria, space group F-43m) and 20% elemental Nb (space group Im-3m), by atoms. In PET-OMat, MACE-MPA-0 and PET-MAD, it is 57% Nb₆Fe₇ (from the Materials Project, space group R-3m) and 43% NbFe₅ (from Alexandria, space group F-43m), by atoms. In PET-OMATPES, PET-OMat and MACE-MPA-0, the formula's lowest other listed structure is NbFe₂ (from the Materials Project, space group Fd-3m). In PET-MAD, it is NbFe₂ (from the Materials Project, space group P6_3/mmc).", "Relaxing the crystal took 13 steps in PET-OMATPES (from PET-OMat's result), 10 steps in PET-OMat and 11 steps in MACE-MPA-0."]}, "run_times": {"this_calculation": ["The learned potentials MACE-MPA-0, PET-MAD, PET-OMat and PET-OMATPES, relaxation in each, 13 runs: from 17 s (4 atoms) to 51 s (39 atoms) on 4 vCPUs (AMD EPYC), summing to 7.0 min."]}}